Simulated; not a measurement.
{"formula": "Tl6TeO12", "space_group": "R-3", "property": "infrared spectrum", "method": {"name": "r²SCAN, from the harmonic vibrations at Γ and the Born charges", "program": "dft", "known_error": "In our tests of r²SCAN on 200 measured infrared and Raman lines of 41 crystals, half of the frequencies were within 1.6% and nine in ten within 7%, soft ones worst, but no intensity was compared with a measurement."}, "notes": ["By symmetry, the optical modes are 9Ag + 9Eg, seen in Raman spectra alone; and 9Au + 9Eu, seen in infrared spectra alone.", "Only a few kinds of bond are examined in naming a mode's motion, so it may also stretch others.", "The lines are at their harmonic, transverse frequencies. Stability away from Γ wasn't calculated. Intensities are areas, averaged over directions and for a mole of the formula as it's written. A relative one has the largest as 100, and is null where symmetry forbids the line. Brackets give the direction of the field that is absorbed. Only the main shares of the kinetic energy are given.", "The values leave out spin–orbit coupling."], "caution": "Some of these results are doubtful; see the notes after them.", "values": {"infrared_active_lines": 18, "strongest_line_cm-1": null}, "structure": {"cell": {"a": 9.711, "c": 9.519}, "sites": [["Tl", "18f", 0.0445, 0.2581, 0.6509], ["Te", "3a", 0, 0, 0], ["O", "18f", 0.0226, 0.2244, 0.399], ["O", "18f", 0.0387, 0.1833, 0.8885]], "relaxed_in": "r²SCAN", "starting_structure": "a measured one from the Crystallography Open Database"}, "ground_state": {"method": "r²SCAN", "program": "dft", "energy_above_hull_meV_per_atom": 0, "magnetic_order": "none"}, "notes_on_the_results": {"notes": ["In r²SCAN the gap is only 0.07 eV, under our limit of 0.1 eV, below which the response to a field may not be converged. So the spectrum's numbers are only as calculated, and none but the number of lines counts as a value.", "The Born charges, as means over directions and each element's atoms, are 3.68 for Tl, 5.30 for Te and −2.28 for O. A line's dipole needn't follow from the mean Born charges, since their principal values run from 4.09 to 5.91 for Te and from −3.16 to −1.77 for O.", "The remaining notes are on the crystal's structure and ground state.", "In r²SCAN, a gap as narrow as this crystal's is often half the real one, or less."]}, "run_times": {"this_property": ["r²SCAN DFPT Γ-point phonons, permittivity and Born charges with their ground state (19 atoms, 160 k-points, 1,280-point k-mesh for the density and further k-points of its own for the field's response): 10 min on 16 vCPUs (Intel Xeon)."]}}